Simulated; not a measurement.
{"formula": "Zr3Pd2In", "space_group": "P4/mmm", "property": "optical response and colour of a metal", "method": {"name": "r²SCAN", "program": "dft", "known_error": "In our tests on 21 metals, its reflectance near 633 nm missed the measured one by 4 percentage points in the median, but by 19 to 28 in copper, TiN and AuAl₂, and in an earlier test by 38 in VN."}, "notes": ["The spectrum is that of independent particles, without local fields or spin–orbit coupling. The free electrons' damping isn't calculated, but taken as 0.1 eV. The transitions between bands are smeared by 0.1 eV, and their lifetimes, which would smooth peaks and dips, are left out.", "A reflectance is a flat surface's at normal incidence, and the colour is that of its mirror reflection in daylight. They and ε are means over polarisations. The film is free-standing and has that mean ε, and the sunlight is AM1.5G. The sphere is far smaller than the wavelength, and a value for a range is a mean over photon energy. The dip is the lowest clear local minimum from 390 to 750 nm, and its place is only rough.", "The lowest plasmon is taken as the first energy at which ε₁ rises through zero with an ε₂ under 2, or under 5 if that zero is sharp. The strongest peak of energy loss can lie far higher. Over 8 eV ε₁ often grazes zero, so the plasmon can be many eV wide, and another zero could have counted. Its energy hasn't been tested against measurement."], "structure": {"cell": {"a": 3.202, "c": 11.552}, "sites": [["Zr", "1a", 0, 0, 0], ["Zr", "2g", 0, 0, 0.3115], ["Pd", "2h", 0.5, 0.5, 0.1457], ["In", "1d", 0.5, 0.5, 0.5]], "relaxed_in": "r²SCAN", "starting_structure": "a calculated one from the Alexandria database"}, "values": {"unscreened_plasma_energy_of_free_electrons_eV": 4.24, "least_unscreened_plasma_energy_over_polarisations_eV": 3.69, "polarisation_of_plasmon_and_onset": "across c", "lowest_plasmon_eV": 12.09, "interband_onset_eV": null, "reflectance_percent": {"450 nm": 38, "550 nm": 50, "633 nm": 57, "650 nm": 57}, "permittivity_at_633_nm": {"ε1": -4.6, "ε2": 16}, "dip_in_reflectance": {"wavelength_nm": 440, "reflectance_percent": 37}, "interband_ε2": {"0.5 eV": 96, "0.75 eV": 58, "1 eV": 44, "1.25 eV": 26, "1.5 eV": 18, "2 eV": 15, "3 eV": 11, "5 eV": 11}, "plasmonic_quality_−ε1/ε2_at_633_nm": 0.29, "colour_CIELAB": {"L*": 76, "a*": 2, "b*": 13, "C*": 13}, "sunlight_absorbed_by_an_opaque_piece_percent": 40, "daylight_through_a_10_nm_film_percent": 34, "width_of_hyperbolic_range_eV": 0.0, "absorption_of_a_small_sphere_in_water_um2_per_um3": {"400 to 700 nm": 20, "700 to 1350 nm": 5.7}, "mean_interband_ε2_from_800_to_2500_nm": 44}, "ground_state": {"method": "r²SCAN", "program": "dft", "energy_above_hull_meV_per_atom": 91, "magnetic_order": "none"}, "notes_on_the_results": {"notes": ["The free electrons' plasma energy is 4.24 eV (4.5 across c and 3.7 along c). The plasmon is given for light polarised across c, where the crystal conducts best. That polarisation's ε₁ first rises through zero at 2.67 eV, but with an ε₂ of 11 that is too damped to count as a plasmon. The lowest zero that is sharp, or has little loss, is the plasmon at 12.09 eV.", "Up to 8 eV, the mean ε₂ of the transitions between bands has a local peak of 13 at 4.0 eV. For light polarised across c, the ε₂ of the transitions between bands is already over 1 at 0.3 eV, the lowest energy that is looked at, so no onset is given. A clear window, in which it stays under 1 just above the plasmon, is looked for only where the plasmon lies under 5 eV.", "The absorption of a small sphere of it in water has no strong, clear peak between 0.5 and 5 eV, but rises to 44 μm² per μm³ by 5 eV. The sphere's plasmon needs ε₁ near −3.5 and a small ε₂.", "From 4.13 eV to 5.26 eV, ε₁ is negative for one polarisation and positive for another, and that is the widest of several such stretches. But to count as hyperbolic it has to be larger in size than ε₂ in both, and no such range is 0.05 eV wide. Within that stretch it comes nearest at 4.72 eV, where ε is −2.0 + 11i across c and 3.9 + 12i along c."]}, "run_times": {"this_property": ["r²SCAN single point with independent-particle optics (6 atoms, 484 k-points, 242-point k-mesh for the optics, 104 bands, k·p interpolation between the k-points): 75 s on 4 vCPUs (AMD EPYC)."]}}